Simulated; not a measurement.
{"formula": "LiPdAlF6", "space_group": "P-31c", "property": "band gap and magnetic moments under pressure", "method": {"name": "r²SCAN, from cells of slightly less and more volume with the shape and atoms relaxed, at 0 K", "program": "dft", "known_error": "In our tests of r²SCAN on nine mostly stiff crystals without moments, the gap's dE/d ln V was on average 1.0 eV from the measured one and its dE/dP 7 meV per GPa, though a soft crystal's error per GPa can be many times that, and those tests say nothing of a magnet's slopes."}, "notes": ["The remaining notes are on the crystal's structure and ground state.", "r²SCAN can choose the wrong magnetic order, or give one to a crystal that really has none."], "caution": "Some of these results are doubtful; see the notes after them.", "structure": {"cell": {"a": 4.974, "c": 9.133}, "sites": [["Li", "2c", "1/3", "2/3", 0.25], ["Pd", "2b", 0, 0, 0], ["Al", "2d", "2/3", "1/3", 0.25], ["F", "12i", 0.0265, 0.372, 0.639]], "relaxed_in": "r²SCAN", "starting_structure": "a calculated one from the Materials Project"}, "values": {"gap_slope_with_pressure_meV_per_GPa": 6.8, "gap_slope_with_log_volume_eV": -0.61, "least_direct_gap_slope_with_log_volume_eV": -0.73, "log_moment_slope_with_log_volume": 0.0, "hydrostatic_bulk_modulus_GPa": 90.6}, "ground_state": {"method": "r²SCAN", "program": "dft", "energy_above_hull_meV_per_atom": 0, "band_gap_eV": 2.68, "magnetic_order": "antiferromagnetic"}, "notes_on_the_results": {"notes": ["With 2% less and more volume (steps of 0.02 in ln V), and the shape and atoms relaxed, in the same magnetic order, the pressure changes by +1.89 and −1.73 GPa, which is a bulk modulus of 90.6 GPa. Each 1% of volume changes a by 0.31% and c by 0.37%.", "The r²SCAN gap changes by +10 meV when squeezed and by −15 meV when stretched, so dE/d ln V is −0.61 eV and dE/dP is 6.8 meV per GPa.", "The least direct gap changes by +12 meV when squeezed and by −17 meV when stretched, so its dE/d ln V is −0.73 eV and its dE/dP is 8.0 meV per GPa.", "The integral of the spin density's size, which is 0.23 μB per atom, changes by 0.00% when squeezed and by 0.00% when stretched, so d ln m/d ln V is 0.00.", "A slope of under 1 eV in the volume is within the method's error, so even its sign is unsure.", "The remaining notes are on the crystal's structure and ground state.", "Without a U, the gap in r²SCAN of a compound with moments on an open d shell can be several times too narrow."]}, "run_times": {"this_property": ["r²SCAN relaxation in a fixed cell, 5 runs (18 atoms, 256 k-points, spin-polarised): from 15 s (2 steps) to 38 s (4 steps) on 16 vCPUs (AMD EPYC), summing to 1.9 min.", "r²SCAN single point with band energies, 3 runs (18 atoms, 256 k-points, bands at 34 k-points, spin-polarised): 14 to 18 s each on 16 vCPUs (AMD EPYC), summing to 47 s.", "Together these used 42 vCPU-minutes."]}}